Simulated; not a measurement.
{"formula": "SrZnF5", "space_group": "C2/c", "property": "effective masses", "method": {"name": "r²SCAN without spin–orbit coupling or phonons, as the bare bands' conductivity masses, averaged over each edge's carriers at 300 K", "program": "The DFT code and BoltzTraP2 26.3.1", "known_error": "We have no test on magnets or on bands as narrow as its electrons' and holes', whose masses depend strongly on the functional, and whose real carriers often hop as small polarons."}, "notes": ["A carrier's mass is the harmonic mean over directions.", "The distance to the next band is the least at one k-point, among the states within 0.1 eV of the edge.", "The moments are held in their order, which a real crystal may have lost at 300 K. Another order, even of nearly the same energy, can halve or double a heavy mass.", "Values are capped at 50 mₑ. A heavier mass is only rough, and the interpolation's noise can make it far too light.", "The remaining notes are on the crystal's structure and ground state.", "r²SCAN can choose the wrong magnetic order, or give one to a crystal that really has none."], "caution": "Some of these results are doubtful; see the notes after them.", "structure": {"cell": {"a": 9.33, "b": 6.565, "c": 8.013, "beta": 115.43}, "sites": [["Sr", "4e", 0, 0.4487, 0.25], ["Zn", "4a", 0, 0, 0], ["F", "4e", 0, 0.069, 0.25], ["F", "8f", 0.008, 0.291, 0.9721], ["F", "8f", 0.2166, 0.013, 0.6098]], "relaxed_in": "r²SCAN", "starting_structure": "a calculated one from the Alexandria database"}, "values": {"electron_mass_mₑ": 24, "electron_masses_by_direction_mₑ": {"at 4° from c": 18, "at 4° from the normal to the bc plane": 24, "along b": 35}, "electron_density_of_states_mass_mₑ": 16, "effective_density_of_conduction_states_at_300_K_per_cm3": 1.7e+21, "distance_to_the_next_conduction_band_of_its_spin_eV": 0.0, "hole_mass_mₑ": 4.7, "hole_masses_by_direction_mₑ": {"along c": 1.6, "along b": "over 50", "normal to the bc plane": "over 50"}, "hole_density_of_states_mass_mₑ": 11, "effective_density_of_valence_states_at_300_K_per_cm3": 8.5e+20, "distance_to_the_next_valence_band_of_its_spin_eV": 0.35}, "ground_state": {"method": "r²SCAN", "program": "dft", "energy_above_hull_meV_per_atom": 59, "magnetic_order": "antiferromagnetic"}, "notes_on_the_results": {"notes": ["Holes: 1.62 mₑ along c, 81 along b and 1800 normal to the bc plane, with a harmonic mean of 4.75. Their density-of-states mass, with all bands and valleys, is 10.5 mₑ. At the edge's own wavevector, the next band of its spin lies 0.37 eV lower. Among the states within 0.1 eV of the edge, that vertical distance falls to about 0.35 eV.", "The gap of these bands, 0.22 eV, is well under HSE06's, 1.42, so their edges may be other states than the real ones, or have other shapes.", "The magnetic cell is twice as large as the crystal's primitive cell. That folds the bands, so the next band can be the same one, brought from another wavevector.", "A check of the slopes at some points suggests that the interpolation makes the electrons about 8% too heavy.", "The remaining notes are on the crystal's structure and ground state.", "In r²SCAN, a gap as narrow as this crystal's is often half the real one, or less."]}, "run_times": {"this_property": ["r²SCAN single point with band energies, 5 runs (28 atoms, 192 k-points, spin-polarised): from 42 s (bands at 2 k-points) to 3.0 min (bands at 320 k-points) on 16 vCPUs (AMD EPYC), summing to 11 min.", "BoltzTraP2, band interpolation and Boltzmann transport (28 atoms, 8 bands, 341 irreducible k-points): 3 s on 4 vCPUs (Intel Xeon).", "Together these used 2.9 vCPU-hours."]}}